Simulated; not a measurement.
{"formula": "Zr4FeGa", "space_group": "P4/mcc", "property": "magnetic moments under pressure", "method": {"name": "r²SCAN, from cells of slightly less and more volume with the shape and atoms relaxed, at 0 K", "program": "dft", "known_error": "In our tests of r²SCAN on three strongly magnetic metals, the net moment's fall with pressure was within 12% of the measured one in two of them, but three times too small in YFe₂, and in 29 crystals whose d ln m/d ln V was 1 or more, another meta-GGA found no magnetic order in half, and typically differed by a factor of two in the rest."}, "notes": ["The remaining notes are on the crystal's structure and ground state.", "r²SCAN puts the magnetic metals Cr, Fe and Co too low in energy beside many of their compounds, so one that has been made can seem unstable, most of all where that element is among its competing phases.", "r²SCAN can give a metal moments that are too large, or that the real one lacks, and can choose the wrong order."], "structure": {"cell": {"a": 6.668, "c": 5.336}, "sites": [["Zr", "8m", 0.1532, 0.3335, 0], ["Fe", "2a", 0, 0, 0.25], ["Ga", "2c", 0.5, 0.5, 0.25]], "relaxed_in": "r²SCAN", "starting_structure": "a calculated one from the Alexandria database"}, "values": {"log_moment_slope_with_log_volume": 1.38, "hydrostatic_bulk_modulus_GPa": 110}, "ground_state": {"method": "r²SCAN", "program": "dft", "energy_above_hull_meV_per_atom": 58, "magnetic_order": "ferromagnetic"}, "notes_on_the_results": {"notes": ["With 2% less and more volume (steps of 0.02 in ln V), and the shape and atoms relaxed, in the same magnetic order, the pressure changes by +2.27 and −2.11 GPa, which is a bulk modulus of 110 GPa. Each 1% of volume changes a by 0.32% and c by 0.35%.", "The integral of the spin density's size, which is 0.68 μB per atom, changes by −2.81% when squeezed and by +2.70% when stretched, so d ln m/d ln V is 1.38. The net moment changes by −0.007 and +0.009 μB per formula unit."]}, "run_times": {"this_property": ["r²SCAN relaxation in a fixed cell, 5 runs (12 atoms, 360 k-points, spin-polarised): from 28 s (1 step) to 66 s (3 steps) on 16 vCPUs, summing to 4.1 min."]}}